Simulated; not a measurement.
{"formula": "K2Sr3Si3O10", "space_group": "C2/c", "property": "relaxed structure and formation energy", "method": {"name": "r²SCAN", "program": "dft", "known_error": "On oxides and halides in our tests, it missed measured formation enthalpies by 0.07 eV per atom and volumes by 1% on average. Its competing phases and elements may have used any of our builds. Put on one zero, their energies agreed within 0.13 meV per atom in nine of ten, but about one magnetic run in fifty ended in another state."}, "notes": ["A learned potential took the relaxation's first steps, and DFT finished it. No distortion of lower symmetry was looked for, except any that an order of spins or orbitals brings, so the crystal may be unstable against one.", "The hull is built from a list of measured and predicted phases of these elements, in the same method. Most of those were relaxed by a learned potential and then loosely by DFT, which in a few left the potential's cell as it was.", "A label such as Sr1 counts that element's sites, in the structure's order.", "The formation energy is relative to bcc K, fcc Sr (ferromagnetic in r²SCAN, unlike the real metal; the moments lower that metal by about 8 meV per Sr atom), diamond Si and O₂ molecules.", "Our list of phases has no other structure of this formula, so none was compared.", "The gap in r²SCAN is typically 20 to 30% too narrow, by our tests."], "structure": {"cell": {"a": 10.676, "b": 10.92, "c": 10.098, "beta": 117.83}, "sites": [["K", "8f", 0.1553, 0.1278, 0.0209], ["Sr", "4e", 0, 0.1218, 0.25], ["Sr", "8f", 0.1096, 0.3825, 0.4837], ["Si", "4e", 0, 0.6695, 0.25], ["Si", "8f", 0.2146, 0.1361, 0.7102], ["O", "8f", 0.0586, 0.4049, 0.9035], ["O", "8f", 0.1268, 0.3109, 0.2324], ["O", "8f", 0.1285, 0.2391, 0.761], ["O", "8f", 0.1379, 0.1367, 0.5264], ["O", "8f", 0.2007, 0.0055, 0.7772]], "relaxed_in": "r²SCAN", "before_relaxation": {"source": "a guess, made by putting other elements into another crystal's structure, and relaxing or resizing it with learned potentials", "space_group": "C2/c", "cell": {"a": 10.655, "b": 10.959, "c": 10.092, "beta": 117.74}, "sites": [["K", "8f", 0.1537, 0.1269, 0.0188], ["Sr", "4e", 0, 0.124, 0.25], ["Sr", "8f", 0.1094, 0.3831, 0.4838], ["Si", "4e", 0, 0.6683, 0.25], ["Si", "8f", 0.2139, 0.1367, 0.7097], ["O", "8f", 0.0592, 0.4055, 0.9037], ["O", "8f", 0.1265, 0.312, 0.2315], ["O", "8f", 0.1285, 0.2408, 0.7601], ["O", "8f", 0.1384, 0.1379, 0.526], ["O", "8f", 0.1975, 0.0069, 0.7759]]}}, "values": {"formation_energy_eV_per_atom": -3.046, "energy_above_hull_meV_per_atom": 0, "cohesive_energy_eV_per_atom": 5.8, "band_gap_eV": 5.32, "gap_is_direct": true, "least_direct_gap_eV": 5.32, "density_g_per_cm3": 3.73, "volume_Å3_per_atom": 14.46, "magnetic_order": "none", "dimensions_of_bonding": 3, "is_polar": false, "nearest_neighbours_Å": {"Si–O": 1.6, "Sr–O": 2.44, "K–O": 2.75}, "neighbours": {"K": "10 O at 2.75 to 3.27 Å [1 more O at 3.82 Å]", "Sr1": "6 O (2 at 2.46, 2 at 2.48 and 2 at 2.52 Å) [SrO₆ octahedron, angles 70 to 111°]", "Sr2": "7 O at 2.44 to 2.75 Å [1 more O at 3.13 Å]", "Si1 and Si2": "4 O at 1.60 to 1.68 Å [SiO₄ tetrahedron, angles 106 to 119°]", "O1": "1 Si at 1.60 Å, 2 Sr at 2.44 and 2.55 Å and 2 K at 2.80 and 3.24 Å", "O2": "1 Si at 1.62 Å, 3 Sr (1 at 2.52, 1 at 2.57 and 1 at 2.74 Å) and 1 K at 3.04 Å", "O3": "2 Si at 1.66 and 1.68 Å (160° apart) and 3 K (1 at 2.75, 1 at 2.78 and 1 at 3.27 Å)", "O4": "1 Si at 1.64 Å, 3 Sr (1 at 2.48, 1 at 2.71 and 1 at 2.75 Å) and 2 K at 2.90 and 2.94 Å", "O5": "1 Si at 1.62 Å, 2 Sr at 2.46 and 2.68 Å and 2 K at 2.81 and 3.03 Å"}, "shortest_distances_of_other_pairs_Å": {"Si–Si": 3.28, "Sr–Si": 3.29, "K–Si": 3.3, "K–Sr": 3.42, "K–K": 3.49, "Sr–Sr": 3.53}, "lowest_mixture_of_other_formulas": [{"formula": "K4SrSi3O9", "space_group": "Ama2", "share_of_atoms": 0.472, "formation_energy_eV_per_atom": -2.767, "structure_is_from": "the Materials Project"}, {"formula": "Sr2SiO4", "space_group": "P2_1/c", "share_of_atoms": 0.389, "formation_energy_eV_per_atom": -3.296, "structure_is_from": "the Materials Project"}, {"formula": "SrSiO3", "space_group": "C2/c", "share_of_atoms": 0.139, "formation_energy_eV_per_atom": -3.271, "structure_is_from": "the Materials Project"}], "energy_above_that_mixture_meV_per_atom": -4}, "notes_on_the_results": {"notes": ["Through its 6 O, Sr1 shares faces with 2 Sr, edges with 2 Sr, and corners with 6 Si. Through its 7 O, Sr2 shares a face with 1 Sr, edges with 4 Sr and 1 Si, and corners with 5 Si. Through its 4 O, Si1 shares corners with 4 Sr and 2 Si (Si–O–Si 160°). Through its 4 O, Si2 shares an edge with 1 Sr, and corners with 6 Sr and 1 Si (Si–O–Si 160°). That count leaves out K.", "The relaxed crystal is itself among the listed phases, one built by analogy with a form of K₂Ca₃Si₃O₁₀.", "No moments survive from a start with parallel spins.", "The band gap is direct, at Γ."]}, "run_times": {"relaxation_and_ground_state": ["The learned potential PET-MAD, first guess at the structure, which DFT may not use (36 atoms): 17 s on 4 vCPUs (AMD EPYC).", "r²SCAN single point, 2 runs (36 atoms): 22 s (3×3×3 k-mesh, spin-polarised) and 25 s (96 k-points) on 16 vCPUs (Intel Xeon).", "r²SCAN relaxation (36 atoms, 3×3×3 k-mesh, 4 steps): 19 s on 16 vCPUs (Intel Xeon).", "r²SCAN single point with band energies, 2 runs (36 atoms, 3×3×3 k-mesh): 16 s (bands at 5 k-points) and 43 s (bands at 42 k-points) on 16 vCPUs (Intel Xeon).", "Together these used 34 vCPU-minutes."]}}